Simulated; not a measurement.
{"series": "Ions by the loss of X from Zr(vinyl)X3, in the gas", "what_changes": "the ligand X", "about": "These values are gathered from the members' own records, and the series may have further members that aren't given here. A pair of members is compared in the methods that have both. The methods disagree on it if two put it in opposite orders, each by more than any stated margin, and it's otherwise too close to tell if one is within that margin. Signs are counted likewise. A percentage is null where the mean size is within the margin. Agreement between methods doesn't show that they're right.", "quantities": [{"quantity": "the threshold at 0 K of dissociative attachment, with the electron on what is lost, in eV", "methods_and_checks": ["A threshold is the least energy that an electron has to bring for the parts at rest, with no barrier or resonance calculated, and a negative one means that the step gives out energy. Single points in PySCF, in a triple-zeta basis with diffuse functions (quadruple zeta for CCSD(T)), on ωB97X-D3(BJ) structures, with a shared spin–orbit shift and, unless the value is vertical, zero-point energy. A member may never have been made. Each ion has the lowest form that any start reached. Other isomers weren't searched for, and may lie lower. Thresholds of attachment aren't checked against measurements."], "members": [{"member": "e⁻ + Zr(vinyl)Cl3 → Zr(vinyl)Cl2 + Cl⁻ (X = Cl)", "note": "Zr(vinyl)Cl3 has 1 further Zr–C contact at a bonding distance (2.60 Å). Zr(vinyl)Cl2 has 1 further Zr–C contact at a bonding distance (2.49 Å) and 1 further Zr–H contact at a bonding distance (2.22 Å).", "ωB97M-V": 1.3, "PBE0-D3(BJ)": 1.34, "r²SCAN-D4": 1.36, "B2GP-PLYP-D3(BJ)": 1.46, "CCSD(T)": 1.38}, {"member": "e⁻ + Zr(vinyl)(NMe2)3 → Zr(vinyl)(NMe2)2 + NMe2⁻ (X = NMe2, dimethylamido)", "note": "Zr(vinyl)(NMe2)2 has 1 further Zr–C contact at a bonding distance (2.59 Å) and 1 further Zr–H contact at a bonding distance (2.34 Å).", "ωB97M-V": 3.32, "PBE0-D3(BJ)": 3.24, "r²SCAN-D4": 3.1, "B2GP-PLYP-D3(BJ)": 3.44}, {"member": "e⁻ + Zr(vinyl)(OMe)3 → Zr(vinyl)(OMe)2 + OCH3⁻ (X = OMe, methoxo)", "note": "Zr(vinyl)(OMe)2 has 1 further Zr–C contact at a bonding distance (2.56 Å) and 1 further Zr–H contact at a bonding distance (2.29 Å).", "ωB97M-V": 3.43, "PBE0-D3(BJ)": 3.35, "r²SCAN-D4": 3.28, "B2GP-PLYP-D3(BJ)": 3.53}], "agreement": {"margin": 0.05, "all methods": {"on_each_member's_sign": {"agree": 3, "disagree": 0}, "on_each_pair's_order": {"agree": 3, "disagree": 0}}, "PBE0-D3(BJ) against ωB97M-V": {"on_each_member's_sign": {"agree": 3, "disagree": 0}, "on_each_pair's_order": {"agree": 3, "disagree": 0}, "mean_difference": -0.04, "mean_absolute_difference_as_percent_of_the_mean_size": 2.5, "mean_absolute_difference_in_changes_between_members_as_percent_of_their_mean_size": 5.6}, "r²SCAN-D4 against ωB97M-V": {"on_each_member's_sign": {"agree": 3, "disagree": 0}, "on_each_pair's_order": {"agree": 3, "disagree": 0}, "mean_difference": -0.103, "mean_absolute_difference_as_percent_of_the_mean_size": 5.3, "mean_absolute_difference_in_changes_between_members_as_percent_of_their_mean_size": 13.1}, "B2GP-PLYP-D3(BJ) against ωB97M-V": {"on_each_member's_sign": {"agree": 3, "disagree": 0}, "on_each_pair's_order": {"agree": 3, "disagree": 0}, "mean_difference": 0.127, "mean_absolute_difference_as_percent_of_the_mean_size": 4.7, "mean_absolute_difference_in_changes_between_members_as_percent_of_their_mean_size": 2.8}}}, {"quantity": "the threshold at 0 K of dissociative ionisation, in eV", "methods_and_checks": ["A threshold is the least energy that an electron has to bring for the parts at rest, with no barrier or resonance calculated, and a negative one means that the step gives out energy. Single points in PySCF, in a triple-zeta basis with diffuse functions (quadruple zeta for CCSD(T)), on ωB97X-D3(BJ) structures, with a shared spin–orbit shift and, unless the value is vertical, zero-point energy. A member may never have been made. Each ion has the lowest form that any start reached. Other isomers weren't searched for, and may lie lower. The check that follows covers only the members that are marked as within it. On 16 measured thresholds of dissociative ionisation (of halomethanes, three hydrides and three carbonyls), ωB97M-V is off by a mean of 0.25 eV (2.1%), which passes the limit of 3% that was set beforehand, as do its trends."], "members": [{"member": "e⁻ + Zr(vinyl)Cl3 → Zr(vinyl)Cl2⁺ + Cl + 2 e⁻ (X = Cl)", "note": "Zr(vinyl)Cl3 has 1 further Zr–C contact at a bonding distance (2.60 Å).", "ωB97M-V": 11.93, "PBE0-D3(BJ)": 11.87, "r²SCAN-D4": 11.93, "B2GP-PLYP-D3(BJ)": 11.96, "CCSD(T)": 11.96}, {"member": "e⁻ + Zr(vinyl)(NMe2)3 → Zr(vinyl)(NMe2)2⁺ + NMe2 + 2 e⁻ (X = NMe2, dimethylamido)", "ωB97M-V": 9.12, "PBE0-D3(BJ)": 8.95, "r²SCAN-D4": 8.86, "B2GP-PLYP-D3(BJ)": 9.17}, {"member": "e⁻ + Zr(vinyl)(OMe)3 → Zr(vinyl)(OMe)2⁺ + OCH3 + 2 e⁻ (X = OMe, methoxo)", "ωB97M-V": 10.62, "PBE0-D3(BJ)": 10.46, "r²SCAN-D4": 10.41, "B2GP-PLYP-D3(BJ)": 10.7}], "agreement": {"margin": 0.05, "all methods": {"on_each_member's_sign": {"agree": 3, "disagree": 0}, "on_each_pair's_order": {"agree": 3, "disagree": 0}}, "PBE0-D3(BJ) against ωB97M-V": {"on_each_member's_sign": {"agree": 3, "disagree": 0}, "on_each_pair's_order": {"agree": 3, "disagree": 0}, "mean_difference": -0.13, "mean_absolute_difference_as_percent_of_the_mean_size": 1.2, "mean_absolute_difference_in_changes_between_members_as_percent_of_their_mean_size": 3.9}, "r²SCAN-D4 against ωB97M-V": {"on_each_member's_sign": {"agree": 3, "disagree": 0}, "on_each_pair's_order": {"agree": 3, "disagree": 0}, "mean_difference": -0.157, "mean_absolute_difference_as_percent_of_the_mean_size": 1.5, "mean_absolute_difference_in_changes_between_members_as_percent_of_their_mean_size": 9.3}, "B2GP-PLYP-D3(BJ) against ωB97M-V": {"on_each_member's_sign": {"agree": 3, "disagree": 0}, "on_each_pair's_order": {"agree": 3, "disagree": 0}, "mean_difference": 0.0533, "mean_absolute_difference_as_percent_of_the_mean_size": 0.5, "mean_absolute_difference_in_changes_between_members_as_percent_of_their_mean_size": 1.8}}}, {"quantity": "the threshold at 0 K of dissociative attachment, with the electron on what remains, in eV", "methods_and_checks": ["A threshold is the least energy that an electron has to bring for the parts at rest, with no barrier or resonance calculated, and a negative one means that the step gives out energy. Single points in PySCF, in a triple-zeta basis with diffuse functions (quadruple zeta for CCSD(T)), on ωB97X-D3(BJ) structures, with a shared spin–orbit shift and, unless the value is vertical, zero-point energy. A member may never have been made. Each ion has the lowest form that any start reached. Other isomers weren't searched for, and may lie lower. Thresholds of attachment aren't checked against measurements."], "members": [{"member": "e⁻ + Zr(vinyl)Cl3 → Zr(vinyl)Cl2⁻ (rearranged) + Cl (X = Cl)", "note": "Zr(vinyl)Cl3 has 1 further Zr–C contact at a bonding distance (2.60 Å). Zr(vinyl)Cl2⁻ has 1 stretched or broken C–H bond (2.83 Å). So this value isn't comparable with an intact ion's.", "ωB97M-V": 2.58, "PBE0-D3(BJ)": 2.7, "r²SCAN-D4": 2.77, "B2GP-PLYP-D3(BJ)": 2.68, "CCSD(T)": 2.55}, {"member": "e⁻ + Zr(vinyl)(NMe2)3 → Zr(vinyl)(NMe2)2⁻ + NMe2 (X = NMe2, dimethylamido)", "ωB97M-V": 3.69, "PBE0-D3(BJ)": 3.55, "r²SCAN-D4": 3.4, "B2GP-PLYP-D3(BJ)": 3.7}, {"member": "e⁻ + Zr(vinyl)(OMe)3 → Zr(vinyl)(OMe)2⁻ (rearranged) + OCH3 (X = OMe, methoxo)", "note": "Zr(vinyl)(OMe)2⁻ has 1 stretched or broken Zr–H bond (3.15 Å). So this value isn't comparable with an intact ion's. The methods disagree on the form of Zr(vinyl)(OMe)2⁻: another is lower in r²SCAN-D4, by up to 0.10 eV. The methods disagree on the spin of Zr(vinyl)(OMe)2⁻: the triplet is lower in r²SCAN-D4, by up to 0.05 eV. The relaxed Zr(vinyl)(OMe)2⁻ is taken as the singlet in every method.", "ωB97M-V": 4.72, "PBE0-D3(BJ)": 4.62, "r²SCAN-D4": 4.62, "B2GP-PLYP-D3(BJ)": 4.79}], "agreement": {"margin": 0.05, "all methods": {"on_each_member's_sign": {"agree": 3, "disagree": 0}, "on_each_pair's_order": {"agree": 3, "disagree": 0}}, "PBE0-D3(BJ) against ωB97M-V": {"on_each_member's_sign": {"agree": 3, "disagree": 0}, "on_each_pair's_order": {"agree": 3, "disagree": 0}, "mean_difference": -0.04, "mean_absolute_difference_as_percent_of_the_mean_size": 3.3, "mean_absolute_difference_in_changes_between_members_as_percent_of_their_mean_size": 12.1}, "r²SCAN-D4 against ωB97M-V": {"on_each_member's_sign": {"agree": 3, "disagree": 0}, "on_each_pair's_order": {"agree": 3, "disagree": 0}, "mean_difference": -0.0667, "mean_absolute_difference_as_percent_of_the_mean_size": 5.3, "mean_absolute_difference_in_changes_between_members_as_percent_of_their_mean_size": 22.4}, "B2GP-PLYP-D3(BJ) against ωB97M-V": {"on_each_member's_sign": {"agree": 3, "disagree": 0}, "on_each_pair's_order": {"agree": 3, "disagree": 0}, "mean_difference": 0.06, "mean_absolute_difference_as_percent_of_the_mean_size": 1.6, "mean_absolute_difference_in_changes_between_members_as_percent_of_their_mean_size": 4.2}}}]}